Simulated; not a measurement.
{"formula": "WN2", "space_group": "Fd-3m", "property": "point defect", "of": {"defect": "Nb on W's site"}, "method": {"name": "HSE06 supercell at one k-point, with the atoms held where r²SCAN left them after a search in PBEsol, and corrected for its size", "program": "VASP 6.6.1, with our DFT code for the band gap and the permittivities, our DFT code for the step to the valence-band top, and pydefect 0.10.1 for the correction", "known_error": "Only two deep acceptors' levels were checked, which were 0.06 and 0.13 eV deeper than measured. Any check of this hybrid's levels against measurement, here or in the notes, used r²SCAN's step from the supercell's highest filled level to the valence-band top. None was repeated with the hybrid's own step, which is used here. That step is calculated in our DFT code, and is taken to be the same in VASP."}, "notes": ["Charges from +1 to −1 were calculated, in a supercell of 48 atoms whose images lie 12.0 Å apart. There, at one mean-value k-point, away from Γ, VASP relaxed nine defect structures with PBEsol, and then, with r²SCAN, the best at each charge that the defect held. A relaxation stops, often at its first step in the second functional, once it is predicted to gain under 4 meV more in the first or 8 meV in the second, and that gain is counted. One that runs out of steps may have up to 50 meV left. The size correction (after Kumagai and Oba) uses a static permittivity of 24.", "Where Nb has a partly filled d or f shell, its levels are less sure, since its structures and spins come from semilocal functionals, and a hybrid too can misplace such a shell.", "Only the nearest neighbours are listed, so longer bonds may be left out."], "caution": "The crystal's structure or ground state is in some doubt; see the notes after the results.", "structure": {"origin_choice": 2, "cell": {"a": 8.504}, "sites": [["W", "8a", 0.125, 0.125, 0.125], ["N", "16c", 0, 0, 0]], "relaxed_in": "r²SCAN", "starting_structure": "a calculated one from the Materials Project"}, "values": {"host_band_gap_eV": 1.38, "stable_charges": [0, -1], "transition_levels": [{"charges": "0/-1", "above_valence_band_eV": 0.22, "below_conduction_band_eV": 1.15}]}, "ground_state": {"method": "r²SCAN", "program": "our DFT code", "energy_above_hull_meV_per_atom": 166, "magnetic_order": "none"}, "notes_on_the_results": {"notes": ["VASP then ran HSE06 on two of the defect's structures and on the perfect cell, with the atoms held. Those are the states that were stable in r²SCAN or might become so, with any other spin that lay lowest in PBEsol but that neither of the two could hold, and the hybrid hasn't tested any other charge. The valence-band top is the perfect cell's highest level, moved by HSE06's own step from its k-point to the true top, and the gap of 1.4 eV is HSE06's by our DFT code. These values leave out spin–orbit coupling, which narrows the ground state's gap by 0.05 eV. The step from the perfect cell's highest filled level to the valence-band top is 0.23 eV, by two HSE06 runs in our DFT code on r²SCAN's structures: the perfect supercell at its one k-point, and the crystal's own cell on a k-mesh. Having only one k-point shifts that level, usually downwards through the exact exchange, and counting the step from it cancels that error.", "As the Fermi level rises through the gap, the defect's charge goes from 0 to −1. (0/−1) lies 0.22 eV above the valence-band top and 1.15 eV below the conduction-band bottom. No positive state was found to be stable in the gap.", "Counting from the valence-band top, the study from r²SCAN's energies, in the same gap, has (0/−1) at 0.35 eV. That study's figures are by VASP.", "At a charge of −1, it has 4 N at 1.92 Å, where W had 4 N at 1.84 Å. At a charge of 0, with one unpaired electron and 80% of the atoms' spin on four N and three W, it has 4 N at 1.90 to 1.94 Å, where W had 4 N at 1.84 Å.", "The remaining notes are on the crystal's structure and ground state.", "The crystal's relaxation moved far from the starting structure.", "The crystal's relaxation began in space group I-42d with 6 atoms in the primitive cell, and ended within 0.03 Å of the higher symmetry of space group Fd-3m.", "Another structure of this formula, one from the Materials Project in space group P6_3/mmc, lies 59 meV per atom below the crystal.", "At its size, the gap in r²SCAN is typically 20 to 40% too narrow, by our tests, and can be under half the real one."]}, "run_times": {"this_property": ["Our DFT code, r²SCAN single point (6 atoms, 6×6×6 k-mesh): 8 s on 4 vCPUs (AMD EPYC).", "Our DFT code, HSE06 single point with band energies (6 atoms, 5×5×5 k-mesh, bands at 1 k-point): 33 s on 16 vCPUs (AMD EPYC).", "Our DFT code, HSE06 single point (6 atoms, 5×5×5 k-mesh): 28 s on 16 vCPUs (AMD EPYC).", "Our DFT code, r²SCAN single point with band energies (6 atoms, 5×5×5 k-mesh, bands at 4 k-points): 5 s on 4 vCPUs (AMD EPYC).", "Our DFT code, r²SCAN DFPT Γ-point phonons, permittivity and Born charges with their ground state (6 atoms, 5×5×5 k-mesh, 8×8×8 k-mesh for the density and further k-points of its own for the field's response): 36 s on 16 vCPUs (AMD EPYC).", "pydefect, finite-size charge corrections, 12 runs: 2 to 3 s each on 4 vCPUs, summing to 29 s.", "Our DFT code, HSE06 single point of the perfect supercell for the step to the valence-band top (48 atoms, 1 k-point): 36 s on 16 vCPUs (Intel Xeon).", "Our DFT code, HSE06 single point with band edges for the step to the valence-band top (6 atoms, 150 k-points): 37 s on 16 vCPUs (Intel Xeon).", "Its runs, timed or not, include those on the perfect crystal, and the semilocal search for the defect's structures."]}}